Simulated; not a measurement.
{"what": "Decomposition of CH3C(CH2)CH3 in the gas", "formula": "C4H8", "about": "The first step by which one uncharged molecule falls into two, in the gas, which competes with atomic layer deposition. Routes of several steps, chains of radicals, reactions between molecules and those on surfaces weren't searched, and any of them can be far faster. The molecule is a precursor, a co-reactant or a possible by-product of a cycle that deposits a conductor, and may never have been made. Formulas show which atoms are joined, and no multiple bonds.", "method": {"program": "The DFT code, in Gaussian basis sets, with all electrons and scalar relativity (X2C), but for the values that are marked as in plane waves.", "search": "The learned potential OrbMol-v2 searched each species' shapes, conformers and spins. It also ranked the breaking of every bond outside a ring, and the usual eliminations, in which an atom or group moves through a ring of up to six to another that then leaves. It sought the saddles of up to six with low products. DFT followed the loss of each ligand from a metal, and what the potential found likeliest of the rest. Retro-ene steps, those that break two bonds of a ring, and most within one alkyl group weren't searched.", "structures": "The lowest few forms of each low spin, and the saddles, were relaxed in PBE0-D3(BJ), which also gave the harmonic vibrations. That used x2c-TZVPPall on C and H, and the energies' basis on other atoms.", "energies": "Single points on those structures, each with a search for lower electronic states, in x2c-TZVPPall (quadruple zeta from K on) with added diffuse functions, and with no counterpoise correction. Open shells are unrestricted, and so is a singlet where that lowers it. Each species has the spin that is lowest in ωB97M-V, which is the main method, and a saddle has the molecule's. ωB97M(2) is a double hybrid, which can fail badly for a partly filled d shell.", "CCSD(T)": "On restricted Hartree–Fock orbitals, in x2c-TZVPPall, plus MP2's change on going to x2c-QZVPPall with added diffuse functions. Hf to Hg instead have cc-pwCVTZ-PP and cc-pwCVQZ-PP, with core potentials. The valence is correlated, with any shells just under it. It isn't extrapolated to a complete basis.", "plane_waves": "Four functionals that are used on metals' surfaces are shown for comparison, and enter no rate. They are PAW single points on the same structures and spins, with 10 Å or more between periodic images, and cutoffs centred on 510 or 570 eV. RPBE has no dispersion, and optB88-vdW is close kin to rev-vdW-DF2, so their agreement shows little.", "thermal_terms": "An ideal gas of rigid rotors with unscaled harmonic vibrations, in one conformer. The entropy of modes under about 100 cm⁻¹ is damped by Grimme's formula. All the methods share these terms, and the spin–orbit shift.", "charges_and_bond_orders": "Intrinsic charges come from the DFT code's own form of intrinsic atomic orbitals, and bond orders are Wiberg–Mayer indices in similar orbitals.", "rates": "A channel with a saddle has transition-state theory's rate, with no tunnelling. One without is a rough ceiling, as no path was calculated: the equilibrium constant, times the rate at which its products would rejoin at every collision of hard spheres 5 Å across. That ceiling and kT/h cap every channel. A barrier to rejoining, a change of spin or the need to line up can make the real rate lower by powers of ten. Each is then slowed to 100 Pa of N2 by Lindemann and Hinshelwood's formula, with strong collisions and harmonic states. They're forward rates alone, and an error of 10 kJ/mol changes one 8-fold at 300 °C. The shared entropies' error can be tenfold too, and isn't in the spread."}, "check_against_measurements": "On 36 measured main-group bond enthalpies (nearly all to H, halogens or alkyls, and none of them to Ga or In), ωB97M-V is off by a mean of 10 kJ/mol (3.1%), and passes the marks that were set beforehand. Against 5 measured rates of silanes' and aluminium alkyls' eliminations at high pressure, the rates were off by a mean factor of 18.1 in ωB97M-V, 19.8 in PBE0-D3(BJ) and 86.0 in r²SCAN-D4. As free-energy barriers, in ωB97M-V, 8 differences between them of over 0.2 eV (0.68 on average) were 29% off, and 100% had the right sign. So ωB97M-V missed our pass mark (tenfold, with differences under 50% off and 85% right in sign). No transition metal's rate was checked, nor the slowing at low pressure.", "searched": {"starts_of_the_molecule": 24, "channels_ranked_by_the_learned_potential": 4, "saddles_sought": 0, "saddles_that_it_found": 0}, "doubts": ["A molecule with a ring or a multiple bond often falls apart fastest by a shift of hydrogen, a retro-ene step or its ring's opening, which the total lacks."], "channels": [{"reaction": "CH3C(CH2)CH3 → CH3C(CH2)CH2 + H", "how": "a covalent bond breaks", "products_less_the_molecule": {"enthalpy_at_298_K_kJ_per_mol": {"ωB97M-V": 371.6, "PBE0-D3(BJ)": 355.5, "r²SCAN-D4": 346.5, "ωB97M(2)": 375.2, "CCSD(T)": 372.1}, "agreement": "They agree on its sign, and span 29 kJ/mol, or 8% of ωB97M-V's.", "the_same_in_plane_waves": {"rev-vdW-DF2": 364.6, "r²SCAN+rVV10": 346.5, "optB88-vdW": 360.2, "RPBE": 343.0}, "PBE0-D3(BJ)_entropy_at_298_K_and_1_bar_J_per_mol_K": 125}, "ceiling_on_the_forward_rate_at_300_°C": {"log10_per_s_in_100_Pa_of_N2": {"ωB97M-V": -16.7, "PBE0-D3(BJ)": -15.3, "r²SCAN-D4": -14.4, "ωB97M(2)": -17.0, "CCSD(T)": -16.8}, "in_ωB97M-V": {"at_high_pressure": {"log10_per_s": -16.7, "Arrhenius_energy_kJ_per_mol": 372, "log10_of_the_prefactor_per_s": 17.2}, "log10_of_the_share_of_10_Pa_of_this_reactant_that_this_step_alone_would_split_at_equilibrium": -11.6}}}, {"reaction": "CH3C(CH2)CH3 → CH3CCH2 + CH3", "how": "a covalent bond breaks", "products_less_the_molecule": {"enthalpy_at_298_K_kJ_per_mol": {"ωB97M-V": 416.7, "PBE0-D3(BJ)": 404.3, "r²SCAN-D4": 377.0, "ωB97M(2)": 421.8, "CCSD(T)": 412.3}, "agreement": "They agree on its sign, and span 45 kJ/mol, or 11% of ωB97M-V's.", "the_same_in_plane_waves": {"rev-vdW-DF2": 403.6, "r²SCAN+rVV10": 378.7, "optB88-vdW": 395.7, "RPBE": 367.9}, "PBE0-D3(BJ)_entropy_at_298_K_and_1_bar_J_per_mol_K": 177}, "ceiling_on_the_forward_rate_at_300_°C": {"log10_per_s_in_100_Pa_of_N2": {"ωB97M-V": -18.6, "PBE0-D3(BJ)": -17.5, "r²SCAN-D4": -15.0, "ωB97M(2)": -19.1, "CCSD(T)": -18.2}, "in_ωB97M-V": {"at_high_pressure": {"log10_per_s": -18.6, "Arrhenius_energy_kJ_per_mol": 417, "log10_of_the_prefactor_per_s": 19.4}, "log10_of_the_share_of_10_Pa_of_this_reactant_that_this_step_alone_would_split_at_equilibrium": -12.3}}}], "these_channels_together": {"conditions": "10 Pa of the vapour in 100 Pa of N2. In ωB97M-V at 300 °C the fastest is CH3C(CH2)CH3 → CH3C(CH2)CH2 + H, which has only a ceiling. It's for single molecules, with no oligomer counted.", "fastest_of_them_at_300_°C": "the same in every method", "log10_of_the_ceiling_on_the_forward_rate_per_s": {"100 °C": {"ωB97M-V": -34.8, "PBE0-D3(BJ)": -32.6, "r²SCAN-D4": -31.3, "ωB97M(2)": -35.3, "CCSD(T)": -34.9}, "200 °C": {"ωB97M-V": -23.9, "PBE0-D3(BJ)": -22.1, "r²SCAN-D4": -21.1, "ωB97M(2)": -24.3, "CCSD(T)": -23.9}, "300 °C": {"ωB97M-V": -16.7, "PBE0-D3(BJ)": -15.3, "r²SCAN-D4": -14.3, "ωB97M(2)": -17.0, "CCSD(T)": -16.7}, "400 °C": {"ωB97M-V": -11.6, "PBE0-D3(BJ)": -10.4, "r²SCAN-D4": -9.5, "ωB97M(2)": -11.9, "CCSD(T)": -11.7}}, "spread_across_methods_in_powers_of_ten": {"100 °C": 4.0, "200 °C": 3.2, "300 °C": 2.7, "400 °C": 2.4}, "°C_at_which_the_ceiling_on_the_forward_rate_reaches_0.01_per_s": {"ωB97M-V": 725, "PBE0-D3(BJ)": 690, "r²SCAN-D4": 645, "ωB97M(2)": 735, "CCSD(T)": 725}, "°C_at_which_CH3C(CH2)CH3 → CH3C(CH2)CH2 + H_alone_would_split_1%_of_10_Pa_of_its_reactant_at_equilibrium": {"ωB97M-V": "over 800", "PBE0-D3(BJ)": "over 800", "r²SCAN-D4": "over 800", "ωB97M(2)": "over 800", "CCSD(T)": "over 800"}}, "species": [{"species": "CH3C(CH2)CH3", "spin_in_ωB97M-V": "singlet", "in_PBE0-D3(BJ)": {"bond_lengths_Å": {"C–H": [1.08, 1.09], "C–C": [1.33, 1.5]}, "dipole_moment_D": 0.59, "highest_filled_level_eV": -7.04, "orbital_gap_eV": 6.89, "zero_point_energy_kJ_per_mol": 283.3, "entropy_at_298_K_J_per_mol_K": 290, "atoms_Å": "C 0.000 0.000 0.000; H -0.482 0.463 -0.853; H 0.556 0.648 0.667; C -0.087 -1.308 0.218; C 0.572 -1.965 1.389; H 1.279 -2.731 1.056; H -0.168 -2.475 2.014; H 1.108 -1.246 2.008; C -0.849 -2.218 -0.691; H -1.301 -1.676 -1.521; H -1.642 -2.738 -0.144; H -0.194 -2.993 -1.101"}}, {"species": "CH3C(CH2)CH2", "spin_in_ωB97M-V": "doublet", "in_PBE0-D3(BJ)": {"bond_lengths_Å": {"C–H": [1.08, 1.09], "C–C": [1.38, 1.39, 1.51]}, "atoms_Å": "C 0.000 0.000 0.000; H -0.466 -0.922 0.322; H -0.450 0.528 -0.831; C 1.135 0.492 0.624; C 1.729 1.663 0.204; H 2.617 2.050 0.686; H 1.319 2.228 -0.624; C 1.716 -0.266 1.788; H 1.852 -1.320 1.540; H 2.681 0.141 2.087; H 1.049 -0.218 2.652"}}, {"species": "H", "spin_in_ωB97M-V": "doublet"}, {"species": "CH3CCH2", "spin_in_ωB97M-V": "doublet", "in_PBE0-D3(BJ)": {"bond_lengths_Å": {"C–H": [1.08, 1.09, 1.1], "C–C": [1.3, 1.46]}, "atoms_Å": "C 0.000 0.000 0.000; H 0.331 1.017 -0.225; H -1.011 -0.106 0.380; C 0.788 -1.023 -0.183; C 2.136 -1.336 -0.645; H 2.715 -1.835 0.136; H 2.113 -2.001 -1.511; H 2.674 -0.422 -0.933"}}, {"species": "CH3", "spin_in_ωB97M-V": "doublet", "in_PBE0-D3(BJ)": {"bond_lengths_Å": {"C–H": [1.08]}, "atoms_Å": "C 0.000 0.000 0.000; H 0.208 0.568 0.894; H -0.318 -1.029 0.076; H 0.110 0.460 -0.970"}}], "relaxed_again_in_plane_waves": {"method": "From the same search, relaxed in rev-vdW-DF2 with the spin held, and with vibrations by finite differences. Its entropy is harmonic, at 1 bar, with softer modes raised to 50 cm⁻¹.", "species": [{"species": "CH3C(CH2)CH3", "in_rev-vdW-DF2": {"spin": "singlet", "entropy_at_298_K_J_per_mol_K": 291, "wavenumbers_cm⁻¹_(imaginary_as_negative)": "167 206 374 426 428 680 805 874 933 960 985 1050 1066 1263 1359 1364 1394 1419 1432 1437 1452 1664 2923 2928 2967 2969 3024 3025 3044 3125"}}]}, "run_times": ["search over shapes, conformers and spins, with the learned potential OrbMol-v2, 4 runs (4 to 12 atoms): 15 to 34 s each on 4 vCPUs (AMD EPYC, Intel Xeon).", "rev-vdW-DF2 relaxations and vibrations in plane waves, in the DFT code (12 atoms): 443 s on 8 vCPUs (AMD EPYC).", "single points in four functionals in plane waves, in the DFT code, 6 runs (1 to 12 atoms): 67 to 126 s each on 8 vCPUs (AMD EPYC).", "PBE0-D3(BJ) relaxations and vibrations, in the DFT code, 5 runs (1 to 12 atoms): 3 to 59 s each on 4 vCPUs (AMD EPYC).", "single points in four functionals, with PBE0's charges and bond orders, in the DFT code, 5 runs (1 to 12 atoms): 4 to 52 s each on 4 vCPUs (AMD EPYC).", "survey of the ways to fall apart, with the learned potential OrbMol-v2 (12 atoms): 18 s on 4 vCPUs (AMD EPYC).", "CCSD(T) in a triple-zeta basis, and MP2 in a quadruple-zeta one, in the DFT code, 3 runs (8 to 12 atoms): 16 to 69 s each on 8 vCPUs (AMD EPYC).", "CCSD(T) in a triple-zeta basis, and MP2 in a quadruple-zeta one, in the DFT code, 2 runs (1 to 4 atoms): 2 to 4 s each on 4 vCPUs (AMD EPYC)."]}